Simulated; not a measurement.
{"formula": "BiZnO2F", "space_group": "P4mm", "property": "lattice thermal conductivity", "of": {"temperature_K": 300}, "method": {"name": "the phonons' Boltzmann equation with three-phonon, four-phonon and isotope scattering, and wave-like tunnelling between branches, on forces from r²SCAN+rVV10", "program": "The DFT code, phono3py 4.13 and FourPhonon 1.3, with our own scripts for the force constants", "known_error": "In our test of r²SCAN+rVV10 near 300 K on 14 crystals of layers or chains, and none of molecules, it was typically a factor of 1.4 from the measured value, and mostly too high."}, "notes": ["The crystal is taken as perfectly ordered, and any mixing of its elements on one kind of site, as in a solid solution, would usually lower the conductivity, and greatly if their masses differ widely.", "The conductivity is a mean over directions, for the perfect lattice as it is at 0 K, whether or not that survives to this temperature.", "The force constants were fitted to the forces in 138 randomly displaced supercells, with Born charges found by perturbation theory with r²SCAN.", "Across weak bonds the value is the least sure: in three layered crystals, other random supercells moved it by 11 to 24%, and the ratio of the best direction to the worst by up to 37%.", "The strongest bonds set the cubic forces' share, which says little of a loosely held atom.", "The carriers' medians are weighted by the heat that each mode carries, and that of the free path needn't be the product of the other two. These medians follow whichever modes still carry the heat, so more scattering can raise them.", "The carriers' speed along a direction is only its part that way, and the figures that name no direction are of the mean.", "Branches are counted from the lowest at each wavevector.", "The phonons' mesh has 2,475 wavevectors, and a listed mode's share of the heat is that of all its equivalent wavevectors together. The modes nearest Γ also stand for the longer waves that the mesh misses, so their shares, and those of the lowest frequencies, depend on the mesh. The four-phonon rates are sampled at random, so the lifetime and share of a mode that is scattered mostly that way can be far off.", "Tunnelling between branches is in the conductivity, and is left out of the shares of the heat and of the medians.", "Wavevectors q are in the reciprocal axes of the conventional cell.", "The vibrations are calculated without spin–orbit coupling, which can shift them with such heavy atoms.", "The remaining notes are on the crystal's structure and ground state.", "The gap of an oxide of Zn, Cd, In or tetravalent Sn in r²SCAN+rVV10 is often half the real one.", "With spin–orbit coupling a gap in r²SCAN+rVV10 is usually too narrow, so it needn't be nearer the real one than the gap without."], "caution": "Some of these results are doubtful; see the notes after them.", "values": {"conductivity_W_per_m_K": 4.5, "conductivity_by_axis_W_per_m_K": {"a": 5.6, "b": 5.6, "c": 2.1}, "isotopically_pure_conductivity_W_per_m_K": 4.5, "conductivity_in_100_nm_grains_W_per_m_K": 3.2, "conductivity_by_axis_within_one_100_nm_grain_W_per_m_K": {"a": 4.2, "b": 4.2, "c": 1.2}, "frequency_below_which_heat_is_carried_in_100_nm_grains_cm-1": {"50%": 64, "90%": 406}, "percent_of_heat_by_the_lowest_three_branches_in_100_nm_grains": 66, "lattice_thermal_diffusivity_mm2_per_s": 1.8, "isochoric_heat_capacity_MJ_per_m3_K": 2.46, "heat_carriers": {"median_free_path_nm": 18, "median_speed_km_per_s": 2.1, "median_lifetime_ps": 8.1, "percent_of_heat_capacity_that_carries_half_the_heat": 1.5}, "heat_carriers_along_the_best_direction": {"median_speed_km_per_s": 1.9, "median_lifetime_ps": 6.3, "percent_of_heat_capacity_that_carries_half_the_heat": 1.2}, "heat_carriers_along_the_worst_direction": {"median_speed_km_per_s": 1.6, "median_lifetime_ps": 33, "percent_of_heat_capacity_that_carries_half_the_heat": 0.1}, "frequency_below_which_heat_is_carried_cm-1": {"50%": 46, "90%": 374}, "percent_of_heat_by_frequency_cm-1": {"0 to 50": 54, "50 to 100": 22, "100 to 150": 3, "150 to 200": 3, "200 to 250": 3, "250 to 300": 1, "300 to 350": 2, "350 to 400": 5, "400 to 450": 3, "450 to 500": 2, "over 500": 3}, "percent_of_heat_by_branch": {"1": 27, "2": 29, "3": 20, "4": 1, "5": 1, "6": 1, "7 to 15": 21}, "modes_that_carry_the_most_heat": [{"branch": 2, "at": "q = (1/15, 0, 0)", "equivalent_wavevectors": 4, "frequency_cm-1": 19, "speed_km_per_s": 3.2, "lifetime_ps": 110, "percent_of_heat": 4.4}, {"branch": 1, "at": "q = (1/15, 0, 0)", "equivalent_wavevectors": 4, "frequency_cm-1": 9, "speed_km_per_s": 1.7, "lifetime_ps": 380, "percent_of_heat": 4.3}, {"branch": 2, "at": "q = (1/15, 0, 1/11)", "equivalent_wavevectors": 8, "frequency_cm-1": 22, "speed_km_per_s": 2.8, "lifetime_ps": 53, "percent_of_heat": 3.0}, {"branch": 1, "at": "q = (1/15, 0, 1/11)", "equivalent_wavevectors": 8, "frequency_cm-1": 17, "speed_km_per_s": 2.0, "lifetime_ps": 100, "percent_of_heat": 2.9}, {"branch": 3, "at": "q = (1/15, 0, 0)", "equivalent_wavevectors": 4, "frequency_cm-1": 27, "speed_km_per_s": 4.5, "lifetime_ps": 31, "percent_of_heat": 2.5}, {"branch": 3, "at": "q = (1/15, 0, 1/11)", "equivalent_wavevectors": 8, "frequency_cm-1": 32, "speed_km_per_s": 3.9, "lifetime_ps": 22, "percent_of_heat": 2.4}, {"branch": 3, "at": "q = (0, 0, 1/11)", "equivalent_wavevectors": 2, "frequency_cm-1": 22, "speed_km_per_s": 3.4, "lifetime_ps": 69, "percent_of_heat": 1.7}, {"branch": 1, "at": "q = (1/15, 1/15, 1/11)", "equivalent_wavevectors": 8, "frequency_cm-1": 21, "speed_km_per_s": 2.1, "lifetime_ps": 58, "percent_of_heat": 1.7}], "heat_capacity_weighted_anharmonic_linewidth_percent_of_frequency": 4.7, "cubic_forces_at_classical_thermal_displacements_percent_of_harmonic": 17, "four_phonon_percent_of_heat_carrying_phonons_scattering": 16, "tunnelling_percent_of_conductivity": 6}, "structure": {"cell": {"a": 3.814, "c": 4.858}, "sites": [["Bi", "1a", 0, 0, 0], ["Zn", "1b", 0.5, 0.5, 0.3815], ["O", "2c", 0.5, 0, 0.2386], ["F", "1b", 0.5, 0.5, 0.7811]], "relaxed_in": "r²SCAN+rVV10", "starting_structure": "a calculated one from the Open Quantum Materials Database"}, "ground_state": {"method": "r²SCAN+rVV10", "program": "dft", "energy_above_hull_meV_per_atom": 36, "magnetic_order": "none"}, "notes_on_the_results": {"notes": ["The conductivity would be 25% higher without four-phonon scattering, and 2% lower in the relaxation-time approximation.", "Our own correction for the longest sound waves, which phono3py's mesh samples poorly, gives 11% of the conductivity.", "The grains' walls are taken to scatter every phonon. The conductivity in grains includes 0.25 W/(m K) of tunnelling, which was calculated again with the walls' scattering added to the modes' widths. The values by axis within one grain include tunnelling.", "Tunnelling isn't calculated again for the mean values without four-phonon scattering and with one isotope of each element, but is held at 0.25 W/(m K).", "By the fitted force constants, the lowest optical mode at Γ is 99 cm⁻¹, moving the atoms mostly perpendicular to c, with 66% of its kinetic energy on F and 22% on Bi; and the lowest mode of the waves that double the cell, at Z, is 32 cm⁻¹, moving the atoms mostly perpendicular to c, with 77% of its kinetic energy on Bi and 16% on Zn. Under 40 cm⁻¹ the fit can be off by tens of cm⁻¹, and can hide a weak instability. A mode can be low because its atoms are heavy, so these shares needn't show which atom is held most loosely.", "At 300 K its phonons are strongly damped. Heat then also shifts their frequencies, which is left out, and can change the value by a third or more.", "A separate calculation of its harmonic spectrum, by frozen waves, found no imaginary mode at its own wavevectors."]}, "run_times": {"this_property": ["Drawing of randomly displaced supercells: 1 s on 4 vCPUs (AMD EPYC).", "r²SCAN+rVV10 single point, 50 runs: from 6 s (30 atoms, 15 k-points) to 17 s (30 atoms, 48 k-points) on 16 vCPUs, summing to 7.1 min.", "r²SCAN+rVV10 single point, 92 runs: from 12 s (20 atoms, 18 k-points) to 25 s (30 atoms, 12 k-points) on 4 vCPUs (AMD EPYC), summing to 27 min.", "r²SCAN DFPT permittivity and Born charges with their ground state (5 atoms, 192 k-points, further k-points of its own for the field's response): 15 s on 4 vCPUs (AMD EPYC).", "phono3py and FourPhonon, phonon Boltzmann transport with three-phonon scattering and randomly sampled four-phonon processes, after a fit of force constants to given forces (5 atoms, 2,475 three-phonon q-points): 4.5 min on 16 vCPUs (AMD EPYC).", "Together these used 4.9 vCPU-hours."]}}